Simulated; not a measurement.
{"formula": "C2H7N5O4", "space_group": "P2_1/c", "property": "orbital make-up of the electronic states", "method": {"name": "r²SCAN+rVV10, with Löwdin's projections of the states", "program": "our DFT code", "known_error": "In our tests on 61 crystals, our DFT code and VASP agreed within 0.05 eV on a centre and 1 point on a share nine times in ten, but another choice of orbitals often changes a share by 10 to 60% of itself, and typically moves a centre by 0.1 eV, or by 0.3 for an early metal's d and 0.7 for a metal's p."}, "notes": ["Our DFT code projects the states on free atoms' orbitals, made orthogonal by Löwdin's method, and our own script averages over energy, so counts and shares are approximate.", "A shell's centre is the mean energy of the middle 80% of its filled states, over all its element's atoms, and its marks are the means around their 10% and 90% points. Its count includes its share of the bonds, so a formally empty shell has one too.", "Energies are from the valence-band top, and states are counted down to −12 eV. A shell may have gaps between its marks, so its centre is a mean and needn't be a level. Weight in a distant band can pull a mark far out, and the centre too.", "The shares of the highest filled and the lowest empty state are means over any states that are degenerate with them. Those within 0.3 eV can differ, since a flatter band nearby can outweigh that state.", "The rest of the states lies in shells that aren't named, such as most elements' outer s, or in no orbital, as between the atoms.", "The remaining notes are on the crystal's structure and ground state.", "In a crystal of molecules, the gap in r²SCAN+rVV10 was typically 35 to 45% narrower than by G₀W₀ in our tests."], "caution": "Some of these results are doubtful; see the notes after them.", "structure": {"cell": {"a": 3.397, "b": 17.121, "c": 10.598, "beta": 91.15}, "sites": [["C", "4e", 0.0202, 0.196, 0.0187], ["C", "4e", 0.3423, 0.0028, 0.6501], ["H", "4e", 0.0667, 0.5842, 0.5374], ["H", "4e", 0.1522, 0.199, 0.6023], ["H", "4e", 0.1988, 0.7155, 0.0881], ["H", "4e", 0.1858, 0.0949, 0.1073], ["H", "4e", 0.2571, 0.6903, 0.6518], ["H", "4e", 0.1875, 0.0337, 0.5759], ["H", "4e", 0.2724, 0.2191, 0.1897], ["O", "4e", 0.2062, 0.6066, 0.0451], ["O", "4e", 0.3222, 0.5176, 0.6607], ["O", "4e", 0.4356, 0.1188, 0.7393], ["O", "4e", 0.4753, 0.1185, 0.2752], ["N", "4e", 0.0581, 0.1192, 0.0295], ["N", "4e", 0.1307, 0.7267, 0.587], ["N", "4e", 0.1353, 0.2426, 0.1135], ["N", "4e", 0.3632, 0.5766, 0.1428], ["N", "4e", 0.5074, 0.5463, 0.7524]], "relaxed_in": "r²SCAN+rVV10", "starting_structure": "a measured one from the Crystallography Open Database"}, "values": {"filled_shells": {"C 2p": {"electrons_per_atom": 2.1, "centre_eV": -5.17, "lower_mark_eV": -8.7, "upper_mark_eV": -0.2}, "H 1s": {"electrons_per_atom": 0.5, "centre_eV": -7.41, "lower_mark_eV": -10.2, "upper_mark_eV": -5.6}, "O 2p": {"electrons_per_atom": 4.5, "centre_eV": -3.07, "lower_mark_eV": -8.1, "upper_mark_eV": -0.7}, "N 2p": {"electrons_per_atom": 3.3, "centre_eV": -5.7, "lower_mark_eV": -9.3, "upper_mark_eV": -0.6}}, "shares_within_0.3_eV_of_the_valence_band_top_percent": {"O 2p": 37, "N 2p": 33, "C 2p": 30, "the rest": 1}, "shares_within_0.3_eV_of_the_conduction_band_bottom_percent": {"O 2p": 58, "N 2p": 39, "the rest": 3}, "shares_of_the_highest_filled_state_percent": {"O 2p": 45, "C 2p": 36, "N 2p": 19, "the rest": 1}, "shares_of_the_lowest_empty_state_percent": {"O 2p": 56, "N 2p": 39, "the rest": 4}}, "ground_state": {"method": "r²SCAN+rVV10", "program": "our DFT code", "energy_above_hull_meV_per_atom": 412, "magnetic_order": "none"}, "notes_on_the_results": {"notes": ["What a shell has below the lowest energy that is counted, as in the 2s bands of N, O and F, is left out, so its count can be short. That limit may run through a band here, so the marks and centres of H 1s may depend on it."]}, "run_times": {"this_property": ["Our DFT code, r²SCAN+rVV10 single point with density of states (72 atoms, 72 k-points, 384-point k-mesh for the density of states): 3.6 min on 16 vCPUs (Intel Xeon)."]}}